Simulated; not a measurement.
{"material": "amorphous Sr₀.₆La₀.₄O₁.₂ on InGaAs₂", "family": "amorphous insulators on silicon, germanium and other cubic channels", "design": {"channel": "InGaAs2", "host": "Sr", "guest": "La", "share": 0.4, "nitrogen": 0}, "what": "one cell of amorphous Sr₀.₆La₀.₄O₁.₂", "formula": "La18Sr27O54", "method": "Quenched from the melt with the learned potential PET-MAD, which also gave the vibrations, and relaxed with its cell in r²SCAN (our DFT code). The gap with vibrations is from one snapshot, so its difference from the gap at rest is noisy. A gap is at Γ. It passes over one filled level for every 20 anions, and up to as many empty ones that are spread over fewer than ten atoms. The optical permittivity is from r²SCAN in VASP.", "check_against_measurements": {"summary": "This method failed its check, against internal photoemission from one group on 12 channels and photoemission from seven groups on silicon. Between channels, a change in the insulator's conduction edge over the channel's valence edge was 0.68 eV off (root mean square), where 0.5 was allowed and predicting no change gives 0.70. A change of insulator was 0.69 eV off for electrons, against 0.64, and 0.87 for holes, against 0.92. Without silica, both were about twice as far off as predicting no change. Against internal photoemission, the conduction edges of insulators other than silica lay 0.5 eV too low on silicon, on average, and 0.5 eV too high on germanium. Barriers for holes were 0.7 eV too high on average, and Al₂O₃'s and HfO₂'s on silicon 0.9 to 2.3 eV too high. Nine of the alloy channels weren't compared, SiGe among them. The channel's gap, which the barrier for electrons subtracts, is unchecked, as are the density, the permittivity and the bonds.", "properties": {}}, "caveats": ["By our own rule, a cell is partly crystallised if its cations' strongest Bragg peak is over half a perfect crystal's. Glassy ones have 0.15 to 0.4 of it, and some lie between.", "The hybrid's gaps of these glasses can miss those of real films by about 2 eV either way. Silica's is 9.9 eV against a measured 8.9 (Afanas'ev and Stesmans, 2000)."], "quench_ps": 13.8, "partly_crystallised": false, "density_g_cm3": 4.958, "optical_permittivity_zz": 3.535, "gap_ev": {"r2scan": 2.935, "hse06": 3.854, "dielectric_dependent_pbe0": 4.849, "dielectric_dependent_pbe0_with_vibrations": 4.533}, "cations": {"La": {"anions_around": 5.722, "median_bond_angstrom": 2.42}, "Sr": {"anions_around": 5.148, "median_bond_angstrom": 2.511}}, "largest_force_left_ev_angstrom": 0.056, "structure_from_learned_potential": {"lattice_angstrom": [[12.469, 0.0, 0.0], [0.0, 12.469, 0.0], [0.0, 0.0, 12.469]], "sites_fractional": [["La", 0.147, 0.1909, 0.6508], ["O", 0.8308, 0.7147, 0.8062], ["O", 0.2327, 0.0352, 0.5825], ["Sr", 0.7602, 0.9053, 0.2174], ["La", 0.08, 0.898, 0.2106], ["Sr", 0.3243, 0.8563, 0.8966], ["Sr", 0.4093, 0.3968, 0.3104], ["La", 0.8669, 0.0726, 0.7322], ["O", 0.068, 0.7555, 0.5972], ["O", 0.2634, 0.2728, 0.5192], ["O", 0.1089, 0.7904, 0.8646], ["Sr", 0.0112, 0.391, 0.1611], ["O", 0.9768, 0.7574, 0.3136], ["Sr", 0.3418, 0.6636, 0.0888], ["O", 0.3025, 0.7611, 0.3767], ["Sr", 0.6337, 0.099, 0.4956], ["Sr", 0.8838, 0.591, 0.4095], ["O", 0.3358, 0.5422, 0.6534], ["La", 0.1429, 0.3855, 0.4303], ["Sr", 0.935, 0.1041, 0.4491], ["O", 0.4455, 0.5267, 0.1695], ["O", 0.739, 0.5565, 0.2876], ["Sr", 0.6513, 0.3502, 0.8397], ["O", 0.5463, 0.2018, 0.9282], ["Sr", 0.5204, 0.1281, 0.1026], ["La", 0.4732, 0.5855, 0.7861], ["Sr", 0.1933, 0.8653, 0.4913], ["O", 0.1456, 0.4344, 0.032], ["Sr", 0.8844, 0.6451, 0.1729], ["La", 0.8737, 0.3284, 0.643], ["La", 0.3837, 0.6213, 0.4919], ["O", 0.0265, 0.4963, 0.3189], ["Sr", 0.4167, 0.8811, 0.2752], ["O", 0.9916, 0.2298, 0.7543], ["La", 0.4694, 0.3903, 0.0411], ["La", 0.896, 0.8358, 0.9301], ["O", 0.0796, 0.5296, 0.8057], ["La", 0.3691, 0.1597, 0.8566], ["O", 0.2277, 0.0288, 0.8424], ["O", 0.5896, 0.4575, 0.6857], ["La", 0.6164, 0.0767, 0.8016], ["O", 0.5927, 0.8126, 0.3018], ["O", 0.8672, 0.4611, 0.0737], ["O", 0.0826, 0.9824, 0.3747], ["O", 0.2657, 0.2758, 0.759], ["Sr", 0.9324, 0.6072, 0.6955], ["Sr", 0.5999, 0.6537, 0.1955], ["Sr", 0.2443, 0.4333, 0.8591], ["O", 0.4408, 0.4192, 0.8588], ["O", 0.3449, 0.2329, 0.0296], ["Sr", 0.829, 0.105, 0.0161], ["Sr", 0.1995, 0.6634, 0.7163], ["Sr", 0.9713, 0.3626, 0.9056], ["O", 0.639, 0.4587, 0.0091], ["O", 0.5495, 0.6868, 0.5792], ["Sr", 0.6806, 0.7913, 0.7258], ["La", 0.6547, 0.5323, 0.5406], ["O", 0.2987, 0.8332, 0.683], ["O", 0.7879, 0.176, 0.5781], ["O", 0.7385, 0.747, 0.0872], ["O", 0.4982, 0.4741, 0.4602], ["O", 0.7729, 0.1917, 0.8454], ["O", 0.9411, 0.9475, 0.0947], ["O", 0.2688, 0.5149, 0.3925], ["O", 0.2192, 0.2838, 0.2897], ["O", 0.4733, 0.9751, 0.8548], ["Sr", 0.5995, 0.8559, 0.9883], ["O", 0.9368, 0.668, 0.9969], ["La", 0.643, 0.8299, 0.4733], ["La", 0.1944, 0.2244, 0.1232], ["O", 0.0187, 0.2686, 0.5216], ["La", 0.1075, 0.6289, 0.9711], ["O", 0.6095, 0.9547, 0.6218], ["La", 0.4096, 0.9807, 0.6271], ["O", 0.1607, 0.7276, 0.1325], ["O", 0.5447, 0.2952, 0.1901], ["O", 0.4814, 0.1553, 0.6829], ["Sr", 0.2623, 0.1143, 0.4014], ["O", 0.4347, 0.008, 0.4364], ["O", 0.7707, 0.9686, 0.4127], ["Sr", 0.7147, 0.3996, 0.1778], ["O", 0.8452, 0.485, 0.5586], ["O", 0.4346, 0.8234, 0.0848], ["O", 0.7462, 0.9418, 0.8477], ["O", 0.0103, 0.2155, 0.0505], ["Sr", 0.9301, 0.8482, 0.4856], ["O", 0.6002, 0.6904, 0.8692], ["O", 0.8284, 0.4515, 0.8053], ["La", 0.1142, 0.9161, 0.726], ["O", 0.9845, 0.0018, 0.6068], ["O", 0.9779, 0.9847, 0.8461], ["La", 0.7666, 0.5834, 0.9347], ["O", 0.6766, 0.0221, 0.0961], ["O", 0.7825, 0.7236, 0.5309], ["Sr", 0.4109, 0.3489, 0.6326], ["O", 0.1982, 0.0392, 0.1517], ["Sr", 0.0914, 0.0499, 0.9766], ["Sr", 0.1527, 0.6461, 0.3059], ["O", 0.31, 0.6388, 0.8956]]}, "structure_after_r2scan": {"lattice_angstrom": [[12.556, -0.42, -0.491], [-0.42, 12.217, -0.194], [-0.491, -0.194, 12.548]], "sites_fractional": [["La", 0.1327, 0.1767, 0.6272], ["O", 0.7752, 0.7417, 0.809], ["O", 0.2416, 0.0052, 0.5895], ["Sr", 0.7782, 0.9583, 0.2033], ["La", 0.07, 0.8984, 0.2355], ["Sr", 0.3454, 0.8333, 0.8915], ["Sr", 0.431, 0.4134, 0.2992], ["La", 0.8702, 0.1074, 0.7371], ["O", 0.0387, 0.7641, 0.6156], ["O", 0.2637, 0.2527, 0.5179], ["O", 0.0306, 0.7866, 0.858], ["Sr", 0.0835, 0.3682, 0.1641], ["O", 0.0089, 0.7595, 0.3455], ["Sr", 0.3617, 0.5902, 0.0337], ["O", 0.2924, 0.7733, 0.3697], ["Sr", 0.6203, 0.1334, 0.5764], ["Sr", 0.9136, 0.5814, 0.3971], ["O", 0.2937, 0.5117, 0.5953], ["La", 0.1813, 0.3993, 0.4352], ["Sr", 0.9119, 0.1313, 0.4436], ["O", 0.4939, 0.5025, 0.1459], ["O", 0.7883, 0.5184, 0.2533], ["Sr", 0.6499, 0.346, 0.7858], ["O", 0.5203, 0.1514, 0.9815], ["Sr", 0.5704, 0.104, 0.1648], ["La", 0.4269, 0.5844, 0.7666], ["Sr", 0.162, 0.8366, 0.4873], ["O", 0.181, 0.5072, 0.0627], ["Sr", 0.9057, 0.629, 0.1491], ["La", 0.9145, 0.3769, 0.6321], ["La", 0.3848, 0.645, 0.484], ["O", 0.0594, 0.494, 0.3193], ["Sr", 0.3803, 0.8737, 0.2364], ["O", 0.0068, 0.2576, 0.7522], ["La", 0.4877, 0.3506, 0.0223], ["La", 0.8734, 0.8427, 0.9515], ["O", 0.0507, 0.5114, 0.7916], ["La", 0.3662, 0.1276, 0.8446], ["O", 0.2307, 0.9842, 0.8624], ["O", 0.5484, 0.4892, 0.6759], ["La", 0.6354, 0.0752, 0.8721], ["O", 0.5835, 0.8976, 0.2352], ["O", 0.9133, 0.3477, 0.0782], ["O", 0.0649, 0.0101, 0.3901], ["O", 0.2628, 0.245, 0.7501], ["Sr", 0.9107, 0.6411, 0.7351], ["Sr", 0.6413, 0.6184, 0.253], ["Sr", 0.1981, 0.3644, 0.8791], ["O", 0.3967, 0.4503, 0.8818], ["O", 0.3166, 0.2479, 0.9802], ["Sr", 0.8957, 0.1489, 0.0393], ["Sr", 0.1694, 0.6249, 0.6825], ["Sr", 0.915, 0.3937, 0.8982], ["O", 0.6589, 0.4141, 0.9724], ["O", 0.5526, 0.7545, 0.5725], ["Sr", 0.6241, 0.8282, 0.7482], ["La", 0.6639, 0.5909, 0.5523], ["O", 0.3068, 0.7633, 0.6222], ["O", 0.8009, 0.2227, 0.5871], ["O", 0.7434, 0.714, 0.0818], ["O", 0.5438, 0.5512, 0.4124], ["O", 0.7819, 0.2069, 0.8681], ["O", 0.9429, 0.9562, 0.1117], ["O", 0.2996, 0.5273, 0.3571], ["O", 0.2317, 0.2856, 0.2882], ["O", 0.4724, 0.9506, 0.8012], ["Sr", 0.5843, 0.8099, 0.0448], ["O", 0.9046, 0.6007, 0.9613], ["La", 0.6266, 0.8739, 0.4238], ["La", 0.2757, 0.1857, 0.1443], ["O", 0.0313, 0.2972, 0.5162], ["La", 0.0971, 0.6382, 0.953], ["O", 0.6929, 0.0116, 0.7003], ["La", 0.403, 0.9309, 0.6183], ["O", 0.0778, 0.744, 0.1146], ["O", 0.4643, 0.2519, 0.1914], ["O", 0.5134, 0.1952, 0.7214], ["Sr", 0.2481, 0.1004, 0.3995], ["O", 0.4959, 0.9965, 0.4753], ["O", 0.7804, 0.9781, 0.4039], ["Sr", 0.7533, 0.3531, 0.1488], ["O", 0.8471, 0.5366, 0.5608], ["O", 0.3912, 0.7842, 0.0711], ["O", 0.7129, 0.947, 0.9825], ["O", 0.0995, 0.1865, 0.0675], ["Sr", 0.9076, 0.8536, 0.4819], ["O", 0.5418, 0.6959, 0.8789], ["O", 0.7935, 0.4739, 0.773], ["La", 0.0799, 0.9122, 0.7396], ["O", 0.9814, 0.0226, 0.6168], ["O", 0.9576, 0.9988, 0.8691], ["La", 0.7151, 0.591, 0.9179], ["O", 0.756, 0.1499, 0.1768], ["O", 0.7416, 0.7259, 0.4303], ["Sr", 0.3915, 0.3366, 0.6468], ["O", 0.243, 0.0031, 0.205], ["Sr", 0.1108, 0.0044, 0.0004], ["Sr", 0.177, 0.6329, 0.254], ["O", 0.267, 0.6521, 0.8565]]}, "run_times": ["r²SCAN and HSE06 on the channel's crystal in our DFT code (8 atoms): 279 s on 16 vCPUs (AMD EPYC).", "melt, quench and vibrations of the glass with PET-MAD, 6 runs (99 atoms): 1,492 to 2,119 s each on 4 vCPUs (AMD EPYC).", "r²SCAN relaxation of the glass in our DFT code, 6 runs (99 atoms): 334 to 785 s each on 16 vCPUs (AMD EPYC, Intel Xeon).", "levels of the glass in our DFT code, once with HSE06 and twice with dielectric-dependent PBE0, 6 runs (99 atoms): 349 to 978 s each on 16 vCPUs (AMD EPYC, Intel Xeon).", "melt and quench of the insulator on the channel with PET-MAD, 10 runs (232 atoms): 476 to 1,099 s each on 16 vCPUs (AMD EPYC, Intel Xeon).", "r²SCAN relaxation of the stack in our DFT code, 10 runs (232 atoms): 401 to 931 s each on 16 vCPUs (AMD EPYC, Intel Xeon)."]}